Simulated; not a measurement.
{"formula": "Fe5Ge", "space_group": "Cmmm", "property": "optical response and colour of a metal", "method": {"name": "r²SCAN", "program": "dft", "known_error": "In our tests on 21 metals, its reflectance near 633 nm missed the measured one by 4 percentage points in the median, but by 19 to 28 in copper, TiN and AuAl₂, and in an earlier test by 38 in VN."}, "notes": ["The spectrum is that of independent particles, without local fields or spin–orbit coupling. The free electrons' damping isn't calculated, but taken as 0.1 eV. The transitions between bands are smeared by 0.1 eV, and their lifetimes, which would smooth peaks and dips, are left out.", "A reflectance is a flat surface's at normal incidence, and the colour is that of its mirror reflection in daylight. They and ε are means over polarisations. The film is free-standing and has that mean ε, and the sunlight is AM1.5G. The sphere is far smaller than the wavelength, and a value for a range is a mean over photon energy.", "These are the figures of the magnetic order that is given, and can change much with that order. The plasma energy and colour can be far off if the moments are false.", "The lowest plasmon is taken as the first energy at which ε₁ rises through zero with an ε₂ under 2, or under 5 if that zero is sharp. The strongest peak of energy loss can lie far higher. Over 8 eV ε₁ often grazes zero, so the plasmon can be many eV wide, and another zero could have counted. Its energy hasn't been tested against measurement.", "The remaining notes are on the crystal's structure and ground state.", "r²SCAN puts the magnetic metals Cr, Fe and Co too low in energy beside many of their compounds, so one that has been made can seem unstable, most of all where that element is among its competing phases.", "r²SCAN can give a metal moments that are too large, or that the real one lacks, and can choose the wrong order."], "caution": "The crystal's structure or ground state is in some doubt; see the notes after the results.", "structure": {"cell": {"a": 3.95, "b": 11.729, "c": 3.133}, "sites": [["Fe", "2a", 0, 0, 0], ["Fe", "4i", 0, 0.3305, 0], ["Fe", "4j", 0, 0.1638, 0.5], ["Ge", "2c", 0.5, 0, 0.5]], "relaxed_in": "r²SCAN", "starting_structure": "a calculated one from the Alexandria database"}, "values": {"unscreened_plasma_energy_of_free_electrons_eV": 5.14, "least_unscreened_plasma_energy_over_polarisations_eV": 5.05, "polarisation_of_plasmon_and_onset": "none, as they are those of the mean ε", "lowest_plasmon_eV": 17.83, "interband_onset_eV": null, "reflectance_percent": {"450 nm": 50, "550 nm": 52, "633 nm": 56, "650 nm": 57}, "permittivity_at_633_nm": {"ε1": -3.8, "ε2": 18}, "interband_ε2": {"0.5 eV": 67, "0.75 eV": 52, "1 eV": 36, "1.25 eV": 26, "1.5 eV": 23, "2 eV": 17, "3 eV": 15, "5 eV": 6.9}, "plasmonic_quality_−ε1/ε2_at_633_nm": 0.22, "colour_CIELAB": {"L*": 78, "a*": 2, "b*": 2, "C*": 3}, "sunlight_absorbed_by_an_opaque_piece_percent": 38, "daylight_through_a_10_nm_film_percent": 26, "width_of_hyperbolic_range_eV": 0.0, "absorption_of_a_small_sphere_in_water_um2_per_um3": {"400 to 700 nm": 16, "700 to 1350 nm": 5.2}, "mean_interband_ε2_from_800_to_2500_nm": 39}, "ground_state": {"method": "r²SCAN", "program": "dft", "energy_above_hull_meV_per_atom": 30, "magnetic_order": "ferromagnetic"}, "notes_on_the_results": {"notes": ["The free electrons' plasma energy is 5.14 eV (5.2 along a, 5.1 along b and 5.2 along c). The mean ε₁ first rises through zero at 6.56 eV, but with an ε₂ of 6.3 that is too damped to count as a plasmon. The lowest zero that is sharp, or has little loss, is the plasmon at 17.83 eV.", "The mean ε₂ of the transitions between bands is already over 1 at 0.3 eV, the lowest energy that is looked at, so no onset is given. A clear window, in which it stays under 1 just above the plasmon, is looked for only where the plasmon lies under 5 eV.", "The absorption of a small sphere of it in water has no strong, clear peak between 0.5 and 5 eV, but rises to 69 μm² per μm³ by 5 eV. The sphere's plasmon needs ε₁ near −3.5 and a small ε₂.", "From 5.67 eV to 6.65 eV, ε₁ is negative for one polarisation and positive for another, and that is the widest of several such stretches. But to count as hyperbolic it has to be larger in size than ε₂ in both, and no such range is 0.05 eV wide. Within that stretch it comes nearest at 6.22 eV, where ε is −0.39 + 5.6i along a, −0.92 + 5.9i along b and 1.2 + 7.4i along c.", "The remaining notes are on the crystal's structure and ground state.", "Another structure of this formula, one from OQMD in space group P-3m1, lies 22 meV per atom below the crystal."]}, "run_times": {"this_property": ["r²SCAN single point with independent-particle optics (6 atoms, 1,188 k-points, 49 empty bands, spin-polarised): 72 min on 4 vCPUs (AMD EPYC)."]}}